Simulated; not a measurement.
{"material": "amorphous Si₂₈Te₇₂", "nominal_atomic_percent": {"Si": 28.0, "Te": 72.0}, "how_its_cells_were_made": "A learned potential (a NEP) cooled 6 melts of about 100 atoms (starting temperature 1200 K) at 0.7 K/ps, under 0.3 GPa, and another, PET-MAD, annealed them. VASP, in r²SCAN+rVV10 without spin, then relaxed each glass's atoms and volume at 0 K. The melts were cooled under a load, which was chosen to bring six trial glasses near their measured densities. So fast a quench leaves more disorder than a real glass has, and the composition may really crystallise or unmix.", "cell": "Number 2 of 6. One cell's values scatter about the glass's.", "atoms_in_the_cell": {"Si": 28, "Te": 72}, "structure": {"method": "A learned potential's quench, last relaxed in r²SCAN+rVV10 by our DFT code.", "cubic_cell_side_angstrom": 15.373, "positions_angstrom": {"Si": [[0.65, 4.09, 3.71], [12.95, 14.92, 12.6], [1.48, 5.79, 10.46], [8.3, 0.96, 5.09], [9.01, 6.65, 14.89], [8.11, 9.26, 12.23], [9.23, 7.83, 1.57], [14.59, 6.11, 1.18], [2.86, 11.37, 5.6], [13.54, 3.99, 6.42], [5.64, 2.55, 3.06], [0.93, 11.84, 8.2], [13.68, 4.76, 9.38], [1.3, 10.61, 14.87], [3.28, 10.99, 1.83], [6.58, 9.53, 8.77], [12.58, 10.71, 8.94], [9.55, 12.78, 3.75], [9.71, 8.42, 10.69], [8.01, 2.34, 8.76], [4.54, 6.5, 9.73], [11.77, 10.94, 5.85], [4.28, 12.32, 7.27], [14.27, 2.76, 2.82], [8.07, 11.35, 0.26], [0.22, 13.99, 13.8], [6.44, 0.85, 9.74], [9.52, 15.35, 11.21]], "Te": [[12.67, 8.94, 7.12], [13.29, 3.94, 0.8], [2.32, 2.73, 5.02], [6.65, 11.48, 7.21], [13.34, 11.96, 4.17], [0.43, 0.72, 15.2], [7.77, 14.06, 9.96], [5.42, 4.95, 2.27], [7.56, 13.91, 4.81], [11.35, 12.54, 7.73], [10.3, 6.05, 11.27], [2.15, 12.46, 13.35], [3.13, 11.96, 9.47], [15.28, 0.05, 11.73], [0.68, 3.73, 11.76], [6.08, 12.51, 14.62], [9.72, 1.35, 7.14], [11.79, 14.56, 10.42], [11.81, 9.78, 11.15], [9.21, 6.3, 3.61], [14.63, 9.49, 13.85], [6.24, 3.53, 14.99], [3.36, 9.24, 15.35], [11.64, 14.09, 4.34], [9.64, 10.38, 4.61], [9.46, 15.05, 13.72], [4.36, 5.2, 13.57], [6.82, 5.86, 10.64], [12.64, 2.35, 4.72], [3.98, 9.82, 3.95], [14.98, 2.92, 8.21], [3.41, 1.33, 2.91], [9.01, 4.16, 14.84], [1.71, 13.37, 4.54], [3.1, 4.61, 8.9], [11.53, 8.94, 1.05], [11.7, 1.24, 14.02], [7.43, 4.74, 8.15], [13.28, 7.61, 2.81], [15.27, 6.86, 14.21], [11.7, 5.01, 7.82], [14.73, 11.48, 10.09], [7.34, 9.53, 1.88], [7.22, 7.33, 5.19], [4.6, 14.78, 6.59], [7.16, 1.03, 1.66], [3.66, 1.08, 12.55], [11.23, 7.12, 13.77], [0.52, 14.04, 6.97], [13.36, 12.86, 14.09], [4.9, 5.75, 4.9], [14.91, 6.97, 9.45], [1.03, 9.94, 6.57], [9.78, 12.92, 1.26], [1.58, 5.57, 1.91], [4.75, 13.07, 1.57], [3.13, 2.95, 14.57], [4.07, 0.62, 8.99], [6.32, 1.93, 12.03], [4.79, 8.07, 7.76], [6.05, 10.23, 11.14], [9.47, 10.91, 13.58], [9.41, 2.5, 10.88], [6.95, 7.59, 13.72], [8.96, 8.77, 8.33], [14.84, 0.33, 2.41], [2.97, 7.63, 11.4], [9.48, 1.75, 2.98], [14.99, 5.76, 5.3], [0.79, 11.58, 1.78], [13.32, 4.1, 11.77], [6.43, 2.64, 5.46]]}}, "density": {"method": "The volume that VASP's r²SCAN+rVV10 gave after the learned potential's quench.", "known_error": "It was about 4% under the measured density in 32 chalcogenide glasses and films.", "g_per_cm3": 4.56}, "thermal_conductivity": {"method": "Calculated by the harmonic theory of Allen and Feldman, in r²SCAN+rVV10 without spin, by our plane-wave PAW DFT code. That relaxed the cell's atoms again at its volume, to 0.003 eV/Å, and found its force constants by perturbation theory, at 300 eV and Γ. They were interpolated to 4×4×4 wavevectors, with the long-ranged forces of the Born charges. A mode's diffusivity sums its couplings to the others by the heat flux, and we gave that sum's delta function a Gaussian's standard deviation of 0.32 meV, which is four spacings of the lower half of the modes. The modes have Bose–Einstein statistics, and the structure is frozen at every temperature. Anharmonicity, the long free paths of sound waves, any electrons' heat and a film's interfaces are left out.", "known_error": "It usually reads low, and it failed its check on changes. For about 35 chalcogenide glasses and films at room temperature, it gave a median of about 0.75 of the measured value, and 0.6 to 1.15 for eight in ten. Most bulk selenides read about 0.7, as did Ge₂Sb₂Te₅, the best-measured film, while one laboratory's films and two Te-rich glasses mostly read high. It followed the changes among bulk Ge–Ga–Se glasses, but among like tellurides it did worse than assuming none. Other temperatures are unchecked, and many such glasses soften or crystallise below 600 K.", "at_300_k_w_per_m_k": 0.11, "along_x_y_and_z_at_300_k_w_per_m_k": [0.119, 0.0869, 0.125], "by_temperature_w_per_m_k": {"100 K": 0.0991, "150 K": 0.105, "200 K": 0.108, "250 K": 0.109, "300 K": 0.11, "400 K": 0.112, "500 K": 0.112, "600 K": 0.112}}, "dielectric_response": {"method": "Perturbation theory in r²SCAN+rVV10 by our DFT code, on one shifted k-point, with the ions' part from the harmonic modes at Γ. One soft mode can dominate that part in a cell.", "known_error": "These weren't checked against measurements, and defect levels in a quenched cell's gap can inflate them. In 99 chalcogenide cells the electronic constant was a median 6% above that of a method in VASP, and the static one 9%.", "electronic_dielectric_constant": 8.7, "static_dielectric_constant": 11.2, "mean_born_charges_e": {"Si": 1.81, "Te": -0.7}}, "run_times": ["r²SCAN+rVV10 relaxation, perturbation theory with a field and Allen–Feldman sums in our DFT code (100 atoms): 2,950 s on 16 vCPUs (AMD EPYC)."]}